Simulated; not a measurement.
{"formula": "TiF3", "space_group": "C2/c", "property": "dielectric response", "method": {"name": "r²SCAN+U (U = 1.4 eV on Ti) finite displacements for the vibrations and the Born charges, by forces and Berry phases, and HSE06 perturbation theory for the electronic permittivity, at 0 K, in its magnetic order and averaged over that order's domains", "program": "dft", "known_error": "In our tests of this method on magnetic insulators in which HSE06 gave a value, most of them with a U, the electronic permittivity was typically 5% from the measured one (12 crystals, whose mean errors reached 10%), and the static one typically 7% (15, many measured at room temperature, whose mean errors reached 21%)."}, "notes": ["Perturbation theory here doesn't take r²SCAN with spin, so the electronic permittivity is HSE06's, on the same structure.", "The indices and the reflectance, at normal incidence, hold well below the gap and above the vibrations, and the polarisability is by Clausius and Mossotti's relation. A single permittivity is a mean over directions, and the single index and the reflectance follow from the mean electronic permittivity. The principal indices are listed lowest first, and the birefringence is their spread.", "Tensors have x along a and y in the plane of a and b, and a Born tensor is that of the atom at its site's listed position, with a row for each direction of the field. An element's sites are numbered in the structure's order.", "The listed frequencies are harmonic, at Γ and transverse, with each degenerate set given once. Stability away from Γ wasn't calculated.", "The remaining notes are on the crystal's structure and ground state.", "In our tests on five chlorides and bromides, the gap in r²SCAN with a U was up to 1.5 eV too narrow. We have tested no fluoride, whose gap may be several eV too narrow.", "r²SCAN+U can choose the wrong magnetic order, or give one to a crystal that really has none.", "A U can give moments to a compound with one d electron that really has none, as it does the metal SrVO₃, and VO₂, whose ions really pair.", "With a U, an order of the d orbitals can distort a crystal far more than it really does."], "caution": "Some of these results are doubtful; see the notes after them.", "structure": {"cell": {"a": 8.957, "b": 5.312, "c": 5.487, "beta": 122.1}, "sites": [["Ti", "4c", 0.25, 0.25, 0], ["F", "4e", 0, 0.6457, 0.25], ["F", "8f", 0.2007, 0.051, 0.2444]], "relaxed_in": "r²SCAN+U (U = 1.4 eV on Ti)", "starting_structure": "a measured one from the Crystallography Open Database"}, "values": {"static_permittivity": 6.62, "electronic_permittivity": 2.36, "ionic_permittivity": 4.26, "refractive_index": 1.54, "principal_refractive_indices": [1.526, 1.534, 1.549], "birefringence": 0.023, "reflectance_below_the_gap": 0.045, "electronic_polarisability_Å3_per_formula_unit": 4.12, "static_permittivity_tensor": [[6.67, 0, -0.46], [0, 6.64, 0], [-0.46, 0, 6.56]], "electronic_permittivity_tensor": [[2.35, 0, -0.01], [0, 2.33, 0], [-0.01, 0, 2.4]], "born_charges_e": [{"site": "Ti", "mean": 3.76, "tensor": [[3.78, -0.2, -0.05], [0.57, 3.64, -0.27], [-0.21, -0.3, 3.87]]}, {"site": "F1", "mean": -1.24, "tensor": [[-1.79, 0, -0.91], [0, -0.65, 0], [-0.83, 0, -1.28]]}, {"site": "F2", "mean": -1.26, "tensor": [[-1.0, -0.49, 0.48], [-0.56, -1.5, 0.74], [0.52, 0.75, -1.3]]}], "infrared_active_frequencies_cm-1": [158, 162, 197, 220, 232, 247, 396, 398, 414, 479, 498, 500], "permittivity_that_each_adds": [0.13, 0.33, 0.02, 0.82, 0.38, 0.45, 0.17, 0.07, 0.01, 0.67, 0.52, 0.68], "other_optical_frequencies_cm-1": [75, 92, 173, 179, 249, 263, 314, 408, 615], "highest_polar_longitudinal_frequency_cm-1": 703}, "ground_state": {"method": "r²SCAN+U", "program": "dft", "energy_above_hull_meV_per_atom": 0, "magnetic_order": "ferromagnetic"}, "notes_on_the_results": {"notes": ["Of the 4.26 that the ions add to the mean permittivity, 0.82 comes from the vibration at 220 cm⁻¹ (kinetic energy 62% F and 38% Ti), 0.68 from that at 500 cm⁻¹ (73% F and 27% Ti) and 0.67 from that at 479 cm⁻¹ (79% F and 21% Ti). The lowest vibration that adds 0.1 or more is at 158 cm⁻¹ (96% F), and adds 0.13. The polar vibrations' mean frequency, weighted by what each adds and taken over inverse squares, is 268 cm⁻¹.", "The lowest optical vibration's kinetic energy is 100% F, and the highest one's 100% F.", "Where the gap without exact exchange is narrow or closed, as it is here, HSE06's electronic permittivity can be far off.", "The structure's symmetry forbids piezoelectricity.", "For comparison, the crystal was relaxed again and calculated wholly in PBEsol, with a U of 4 eV on Ti. Its volume there is 6.3% larger. That gives a mean electronic permittivity of 2.43 and a static one of 6.51, with the lowest vibration at 57 cm⁻¹. That relaxation, and any run in PBEsol with phonons or Berry phases, count in this record's times, but not in its values.", "The remaining notes are on the crystal's structure and ground state.", "The crystal's relaxation began in space group R-3c with 8 atoms in the primitive cell, and didn't keep that symmetry."]}, "run_times": {"this_property": ["r²SCAN+U finite-difference Γ-point phonons with their ground state (8 atoms, 6×6×6 k-mesh, spin-polarised): 11 min on 16 vCPUs (AMD EPYC).", "r²SCAN+U single point with Berry-phase polarisation, 25 runs (8 atoms, 7×7×7 k-mesh, spin-polarised): 34 to 69 s each on 16 vCPUs (AMD EPYC), summing to 21 min.", "HSE06 single point (8 atoms, 80 k-points, spin-polarised): 12 min on 16 vCPUs (AMD EPYC).", "HSE06 DFPT permittivity and Born charges with their ground state (8 atoms, 80 k-points, spin-polarised): 27 min on 16 vCPUs (AMD EPYC).", "PBEsol+U single point, 4 runs (8 atoms, spin-polarised): from 6 s (48 k-points, light settings) to 11 s (100 k-points) on 4 vCPUs (AMD EPYC), summing to 36 s.", "PBEsol+U search for the lowest filling of the orbitals, 2 runs (8 atoms, 3×3×3 k-mesh, spin-polarised, light settings): 5 to 26 s each on 4 vCPUs (AMD EPYC).", "PBEsol+U relaxation, 2 runs (8 atoms, spin-polarised): 19 s (7×7×7 k-mesh, 2 steps) and 20 s (100 k-points, 15 steps) on 16 vCPUs (AMD EPYC).", "PBEsol+U single point with band energies, 2 runs (8 atoms, 7×7×7 k-mesh, spin-polarised): 11 s (bands at 261 k-points) and 13 s (bands at 44 k-points) on 16 vCPUs (AMD EPYC).", "PBEsol+U DFPT Γ-point phonons, permittivity and Born charges with their ground state (8 atoms, 5×5×5 k-mesh, 6×6×6 k-mesh for the field's response in a reduced basis, spin-polarised): 2.7 min on 16 vCPUs (AMD EPYC).", "Together these used 20 vCPU-hours."]}}